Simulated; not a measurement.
{"formula": "Fe5Rh3", "space_group": "Cmmm", "property": "electric field gradients and quadrupole couplings", "method": {"name": "r²SCAN", "program": "dft", "known_error": "In our tests on 74 crystals, none a known magnet or with a U, 83 quadrupole couplings lay typically 10% from the measured ones, but small ones can be far off, and in four salts with nearly degenerate d orbitals Fe's Mössbauer splittings were mostly 1.6 to 3 times too large."}, "notes": ["The gradients are for atoms at rest. Vzz is the tensor's principal value of largest size. A site's number counts its element's sites in the structure's order.", "The gradients are those of the magnetic state, whose order, uneven filling of the orbitals or slight distortion can give a site a gradient or an asymmetry that the structure's symmetry forbids. Where it makes a site's atoms differ, the largest is given.", "The remaining notes are on the crystal's structure and ground state.", "r²SCAN can give a metal moments that are too large, or that the real one lacks, and can choose the wrong order."], "caution": "Some of these results are doubtful; see the notes after them.", "structure": {"cell": {"a": 5.93, "b": 8.392, "c": 4.188}, "sites": [["Fe", "2a", 0, 0, 0], ["Fe", "4e", 0.25, 0.25, 0], ["Fe", "4h", 0.2427, 0, 0.5], ["Rh", "2b", 0.5, 0, 0], ["Rh", "4j", 0, 0.2509, 0.5]], "relaxed_in": "r²SCAN", "starting_structure": "a calculated one from the Alexandria database"}, "values": {"sites": {"Fe1": {"Vzz_1e21_V_per_m2": 0.84, "asymmetry": 0.77, "Vzz_axis": "along b"}, "Fe2": {"Vzz_1e21_V_per_m2": -1.33, "asymmetry": 0.22, "Vzz_axis": "towards a neighbouring Fe"}, "Fe3": {"Vzz_1e21_V_per_m2": 0.91, "asymmetry": 0.83, "Vzz_axis": "along b"}, "Rh1": {"Vzz_1e21_V_per_m2": -1.19, "asymmetry": 0.86}, "Rh2": {"Vzz_1e21_V_per_m2": 1.07, "asymmetry": 0.03}}}, "ground_state": {"method": "r²SCAN", "program": "dft", "energy_above_hull_meV_per_atom": 0, "magnetic_order": "ferromagnetic"}, "notes_on_the_results": {"notes": ["By Löwdin's projections, Fe1's d orbitals hold 6.79 electrons, and dxy + dx²−y² − (dxz + dyz)/2 − dz² is +0.03, with z along the axis of Vzz; Fe2's d orbitals hold 6.49 electrons, and dxy + dx²−y² − (dxz + dyz)/2 − dz² is −0.14, with z along the axis of Vzz; Fe3's d orbitals hold 6.49 electrons, and dxy + dx²−y² − (dxz + dyz)/2 − dz² is +0.08, with z along the axis of Vzz. These counts move charge from anions to cations, so they compare only between sites with like neighbours, and to about 0.03 electron. A positive imbalance makes Vzz more positive, but uneven p orbitals, which aren't counted, often outweigh it.", "At Rh1 and Rh2, a coarser mesh of k-points may change the gradient by up to a quarter, or by 0.04 × 10²¹ V/m² where it is small.", "Where the asymmetry is near 1, Vzz's sign and axis say little.", "The remaining notes are on the crystal's structure and ground state.", "The ground state leaves out spin–orbit coupling, which is strong on Rh, and can change or remove the moments, and with them the order and any gap."]}, "run_times": {"this_property": ["r²SCAN single point with electric field gradients, 2 runs (8 atoms, spin-polarised): 61 s (1,936 k-points) and 1.8 min (3,920 k-points) on 16 vCPUs (AMD EPYC).", "r²SCAN single point (8 atoms, 864 k-points, spin-polarised): 36 s on 16 vCPUs (AMD EPYC).", "Together these used 55 vCPU-minutes."]}}